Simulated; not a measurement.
{"formula": "Y2AuSi", "space_group": "Amm2", "property": "plasma frequency and Fermi velocity", "method": {"name": "r²SCAN", "program": "The DFT code and BoltzTraP2 26.3.1", "known_error": "In our tests on 28 metals, its plasma frequencies missed the measured ones by 13% in the median and were mostly too high, most of all in the magnets Fe and FeSn, at 1.7 and 2.6 times the measured."}, "notes": ["BoltzTraP2 interpolated the bands from 369 irreducible k-points. The sums over the Fermi surface are at 300 K, without spin–orbit coupling. The plasma frequency is Drude's, unscreened. All electrons are taken to have one mean free path λ, which isn't calculated. Correlations that make electrons heavier are left out."], "values": {"plasma_frequency_eV": 2.71, "rms_fermi_velocity_1e5_m_per_s": 4.47, "resistivity_times_mean_free_path_1e-16_ohm_m2": 31.3, "lowest_plasma_frequency_eV": 1.9, "highest_plasma_frequency_eV": 3.85, "resistivity_times_mean_free_path_along_best_axis_1e-16_ohm_m2": 16.9, "resistivity_times_mean_free_path_along_worst_axis_1e-16_ohm_m2": 54.9}, "structure": {"cell": {"a": 4.219, "b": 4.102, "c": 10.808}, "sites": [["Y", "2a", 0, 0, 0], ["Y", "2b", 0.5, 0, 0.2783], ["Au", "2a", 0, 0, 0.7188], ["Si", "2b", 0.5, 0, 0.5596]], "relaxed_in": "r²SCAN", "starting_structure": "a calculated one from the Open Quantum Materials Database"}, "ground_state": {"method": "r²SCAN", "program": "dft", "energy_above_hull_meV_per_atom": 13, "magnetic_order": "none"}, "notes_on_the_results": {"notes": ["The plasma frequency is 3.85 eV along b, 1.90 along c and 1.90 along a, with a root mean square of 2.71. On their own k-mesh, these sums have 0.33 states per eV and atom at the Fermi level.", "The resistivity times λ is 16.9 × 10⁻¹⁶ Ω m² along b, 54.4 along c and 54.9 along a, with a harmonic mean of 31.3."]}, "run_times": {"this_property": ["r²SCAN single point with band energies, 3 runs (4 atoms, 480 k-points): from 14 s (bands at 150 k-points) to 19 s (bands at 320 k-points) on 4 vCPUs (AMD EPYC), summing to 51 s.", "BoltzTraP2, band interpolation and Boltzmann transport, 2 runs (4 atoms, 5 bands): 3 s (150 irreducible k-points) and 4 s (369 irreducible k-points) on 4 vCPUs (Intel Xeon).", "Together these used 3.9 vCPU-minutes."]}}